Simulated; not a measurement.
{"formula": "RbLi2CeBr6", "space_group": "R-3", "property": "magnetic ordering temperature, exchange couplings and magnons", "method": {"name": "r²SCAN+U (U = 1 eV on Ce) fit to collinear orders' energies, with a classical Monte Carlo", "program": "The DFT code and UppASD 6.0.2", "known_error": "Our tests had too few crystals with such spins to give its error."}, "notes": ["These values belong to the calculated collinear order, which may well not be the real one, and another order would have others.", "The couplings are from the energies of collinear orders, with the relaxed crystal held. 10 runs were made, in cells of up to 40 atoms. The k-meshes have 8 to 18 points.", "The remaining notes are on the crystal's structure and ground state.", "In our tests on UO₂, CeO₂ and CeF₃, the gap in r²SCAN+U was about 1 to 3 eV too narrow (against the measured gaps in Chen and Kaltsoyannis, J. Phys. Chem. C 126, 11426, 2022; Lukens et al., Chemical Science, 2023; and Itoh et al., Journal of Luminescence, 2009).", "r²SCAN+U can choose the wrong magnetic order, or give one to a crystal that really has none."], "caution": "The crystal's structure or ground state is in some doubt; see the notes after the results.", "structure": {"cell": {"a": 7.091, "c": 24.856}, "sites": [["Rb", "3a", 0, 0, 0], ["Li", "6c", 0, 0, 0.1707], ["Ce", "3b", 0, 0, 0.5], ["Br", "18f", 0.0003, 0.3472, 0.4369]], "relaxed_in": "r²SCAN+U (U = 1 eV on Ce)", "starting_structure": "a calculated one from the Alexandria database"}, "values": {"curie_temperature_K": null}, "ground_state": {"method": "r²SCAN+U", "program": "dft", "energy_above_hull_meV_per_atom": 31, "magnetic_order": "ferromagnetic", "kind_of_order_is_decided_in_this_method": false}, "notes_on_the_results": {"notes": ["Because of the f moments of Ce, none of the figures below is given as a value.", "They are fitted to E = −Σ J e·e over pairs of unit vectors, so a positive J favours parallel spins. There are 2 couplings, out to 9.2 Å, which take in those of longer bonds. Of the couplings, 1 is too small to tell from none, and taken as none. The fit misses the energies by 0.00 meV per spin, where those energies span 0.01 meV per spin. The spins are Ce 1.0 μB, by the orders' net moments. Spin–orbit coupling is left out, and the functional describes the f moments of Ce badly, so what follows may be far from the truth.", "No coupling reaches 0.01 meV, so its spins are as good as free, and there are no values.", "The remaining notes are on the crystal's structure and ground state.", "The magnetic order is undecided, since the lowest states are too close to rank with confidence. The spins lie 7.1 Å or more apart and hardly couple, so they would be paramagnetic at all but the lowest temperatures."]}, "run_times": {"this_property": ["r²SCAN+U single point, 8 runs (spin-polarised): from 27 s (20 atoms, 18 k-points) to 2.7 min (40 atoms, 8 k-points) on 16 vCPUs (Intel Xeon), summing to 11 min.", "r²SCAN+U single point, 2 runs (20 atoms, 16 k-points, spin-polarised): 75 to 99 s each on 4 vCPUs (Intel Xeon).", "Together these used 3.1 vCPU-hours."]}}